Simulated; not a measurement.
{"formula": "Pr7BBr12", "space_group": "R-3", "property": "relaxed structure and formation energy", "method": {"name": "r²SCAN+rVV10", "program": "our DFT code", "known_error": "On compounds with a large volume per atom in our tests, it missed measured formation enthalpies by 0.06 eV per atom and volumes by 1.7% on average. Its competing phases and elements may have used any of our builds. Put on one zero, their energies agreed within 0.13 meV per atom in nine of ten, but about one magnetic run in fifty ended in another state."}, "notes": ["A learned potential took the relaxation's first steps, and DFT finished it. No distortion of lower symmetry was looked for, except any that an order of spins or orbitals brings, so the crystal may be unstable against one.", "The hull is built from a list of measured and predicted phases of these elements, in the same method. Most of those were relaxed by a learned potential and then loosely by DFT, which in a few left the potential's cell as it was.", "The states at the Fermi level are averaged over about 0.1 eV.", "A label such as Pr1 counts that element's sites, in the structure's order.", "Our list of phases has no other structure of this formula, so none was compared.", "Pr is calculated as trivalent, with its 4f electrons held in the core, so their moment and levels are left out. Its PAW file is pslibrary's, regenerated with an added f projector that was set by agreement with VASP.", "Holding 4f in the core leaves false steps in formation energy from one lanthanide to the next. The energy above the hull mostly cancels these steps. A frozen 4f shell overstates the lanthanides' contraction.", "Without a U, r²SCAN+rVV10 can turn an insulating oxide or halide with moments into a metal.", "r²SCAN+rVV10 can give a metal moments that are too large, or that the real one lacks, and can choose the wrong order."], "structure": {"cell": {"a": 14.919, "c": 10.064}, "sites": [["Pr", "3a", 0, 0, 0], ["Pr", "18f", 0.0458, 0.1636, 0.3447], ["B", "3b", 0, 0, 0.5], ["Br", "18f", 0.0224, 0.589, 0.1663], ["Br", "18f", 0.0529, 0.1897, 0.8437]], "relaxed_in": "r²SCAN+rVV10", "before_relaxation": {"source": "a calculated one from the Alexandria database", "space_group": "R-3", "cell": {"a": 15.174, "c": 10.278}, "sites": [["Pr", "3a", 0, 0, 0], ["Pr", "18f", 0.0441, 0.1625, 0.3488], ["B", "3b", 0, 0, 0.5], ["Br", "18f", 0.0241, 0.5865, 0.1645], ["Br", "18f", 0.0498, 0.1828, 0.8391]]}}, "values": {"formation_energy_eV_per_atom": -1.84, "energy_above_hull_meV_per_atom": 12, "band_gap_eV": 0.0, "states_at_fermi_level_per_eV_per_atom": 0.22, "unenhanced_sommerfeld_coefficient_mJ_per_K2_per_mol_of_atoms": 0.52, "density_g_per_cm3": 5.02, "volume_Å3_per_atom": 32.33, "magnetic_order_without_4f_moments": "ferromagnetic", "kind_of_order_is_decided_in_this_method": true, "net_moment_without_4f_moments_μB_per_formula_unit": 2.07, "dimensions_of_bonding": 3, "is_polar": false, "nearest_neighbours_Å": {"Pr–B": 2.68, "Pr–Br": 2.97}, "neighbours": {"Pr1": "6 Br at 2.98 Å [PrBr₆ octahedron, angles 85 to 95°]", "Pr2": "1 B at 2.68 Å, 5 Br at 2.97 to 3.12 Å and 4 Pr (2 at 3.78 and 2 at 3.81 Å) [PrBBr₅ octahedron, angles 84 to 97°]", "B": "6 Pr at 2.68 Å", "Br1": "3 Pr (1 at 2.97, 1 at 2.99 and 1 at 3.12 Å)", "Br2": "3 Pr (1 at 2.98 and 2 at 3.04 Å)"}, "lowest_mixture_of_other_formulas": [{"formula": "Pr10B2Br15", "space_group": "P-1", "share_of_atoms": 0.675, "formation_energy_eV_per_atom": -1.758, "structure_is_by_analogy": true}, {"formula": "Pr2Br5", "space_group": "P2_1/m", "share_of_atoms": 0.263, "formation_energy_eV_per_atom": -2.112, "structure_is_from": "the Materials Project"}, {"formula": "Pr2Br3", "space_group": "C2/m", "share_of_atoms": 0.062, "formation_energy_eV_per_atom": -1.79, "structure_is_by_analogy": true}], "energy_above_that_mixture_meV_per_atom": 12}, "notes_on_the_results": {"notes": ["Through its 6 Br, Pr1 shares edges with 6 Pr. Through its 5 Br, Pr2 shares edges with 2 Pr, and corners with 6 Pr (Pr–Br–Pr 77 to 175°). That count leaves out B.", "The formation energy is relative to double hcp Pr, α-rhombohedral B and solid Br₂.", "It has no gap, as the valence and conduction bands overlap, by at least 0.26 eV."]}, "run_times": {"relaxation_and_ground_state": ["The learned potential PET-OMat, first guess at the structure, which DFT may not use (20 atoms): 9 s on 4 vCPUs (AMD EPYC).", "Our DFT code, r²SCAN+rVV10 single point, 12 runs: from 10 s (20 atoms, 28 k-points, spin-polarised, light settings) to 73 s (20 atoms, 162 k-points, spin-polarised) on 16 vCPUs (Intel Xeon), summing to 4.9 min.", "Our DFT code, r²SCAN+rVV10 single point (20 atoms, 28 k-points, light settings): 19 s on 4 vCPUs (Intel Xeon).", "Our DFT code, r²SCAN+rVV10 relaxation, 2 runs (20 atoms): 17 s (4×4×4 k-mesh, 5 steps) and 38 s (28 k-points, spin-polarised, 8 steps) on 16 vCPUs (Intel Xeon).", "Our DFT code, r²SCAN+rVV10 single point with band energies, 3 runs (20 atoms, 162 k-points, spin-polarised): from 54 s (bands at 19 k-points) to 82 s (bands at 84 k-points) on 16 vCPUs (Intel Xeon), summing to 3.5 min.", "Together these used 2.5 vCPU-hours."]}}